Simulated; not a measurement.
{"formula": "K3Ge(OH)S3·H2O", "space_group": "P-1", "property": "point defect", "of": {"defect": "S vacancy", "site": ["S", "2i", 0.2292, 0.271, 0.9148]}, "method": {"name": "HSE06 supercell at one k-point, with the atoms held where r²SCAN left them after a search in PBEsol, and corrected for its size", "program": "VASP 6.6.1, with our DFT code for the band gap and the permittivities, and pydefect 0.10.1 for the correction", "known_error": "Seven anion vacancies' levels were 0.5 eV from measured ones on average."}, "notes": ["Only the nearest neighbours are listed, so longer bonds may be left out.", "The remaining notes are on the crystal's structure and ground state.", "The gap in r²SCAN is typically 20 to 30% too narrow, by our tests."], "caution": "Some of these results are doubtful; see the notes after them.", "structure": {"cell": {"a": 6.683, "b": 7.471, "c": 10.013, "alpha": 87.54, "beta": 82.14, "gamma": 69.63}, "sites": [["K", "2i", 0.1111, 0.3785, 0.2272], ["K", "2i", 0.2524, 0.7367, 0.4432], ["K", "2i", 0.2597, 0.8573, 0.0594], ["Ge", "2i", 0.3062, 0.1111, 0.7253], ["O", "2i", 0.3997, 0.0032, 0.2915], ["O", "2i", 0.4577, 0.5071, 0.2101], ["H", "2i", 0.3556, 0.0796, 0.3751], ["H", "2i", 0.4365, 0.4328, 0.8279], ["H", "2i", 0.4462, 0.6199, 0.7652], ["S", "2i", 0.1645, 0.8863, 0.7432], ["S", "2i", 0.2293, 0.2967, 0.5506], ["S", "2i", 0.2292, 0.271, 0.9148]], "relaxed_in": "r²SCAN", "starting_structure": "a calculated one from the Materials Project"}, "values": {"host_band_gap_eV": 4.28, "stable_charges": [2, 0], "further_charges_may_be_stable": true, "transition_levels": [{"charges": "+2/0", "above_valence_band_eV": 1.83, "below_conduction_band_eV": 2.45}]}, "ground_state": {"method": "r²SCAN", "program": "our DFT code", "energy_above_hull_meV_per_atom": 0, "magnetic_order": "none"}, "notes_on_the_results": {"notes": ["Charges from +2 to 0 were calculated, in a supercell of 72 atoms whose images lie 11.6 Å apart. There, at one mean-value k-point, away from Γ, VASP relaxed ten defect structures with PBEsol, and then, with r²SCAN, the best at each charge that the defect held. A relaxation stops, often at its first step in the second functional, once it is predicted to gain under 4 meV more in the first or 8 meV in the second, and that gain is counted. One that runs out of steps may have up to 50 meV left. The size correction (after Kumagai and Oba) uses a static permittivity of 6.3 to 11.6 by axis. Of three sites it is on the one that is lowest at a charge of +2, by 1.00 and 1.10 eV in PBEsol. Its other charges were started only there, and on another site its levels may differ.", "VASP then ran HSE06 on three of the defect's structures and on the perfect cell, with the atoms held. Those are the states that were stable in r²SCAN or might become so, and the hybrid hasn't tested any other charge. The valence-band top is the perfect cell's highest level, moved by r²SCAN's step from its k-point to the true top, and the gap of 4.3 eV is HSE06's by our DFT code.", "As the Fermi level rises through the gap, the defect's charge goes from +2 to 0. (+2/0) lies 1.83 eV above the valence-band top and 2.45 eV below the conduction-band bottom. It takes more than one electron at once (negative U), and there the charge +1 lies 0.43 eV higher. No negative state was found to be stable in the gap.", "Counting from the valence-band top, the study from r²SCAN's energies, in the same gap, has (+2/0) at 1.74 eV.", "At a charge of +2, one H atom nearby moves 1.6 Å, and then has 1 O at 0.99 Å. At a charge of 0, its nearest Ge (at first 2.19 Å away) moves about 0.4 Å inwards, and its nearest H (at first 2.21 Å away) moves about 0.05 Å inwards.", "No run was made at a negative charge, since the search stops where PBEsol shows no level of the defect's own for more electrons, so such a state isn't ruled out.", "The study in r²SCAN has these doubts, which the hybrid hasn't tested. With the Fermi level at the conduction-band bottom, O on S's site and a distant vacancy of O together cost 0.9 eV less, so there this vacancy may turn into such a pair.", "HSE06 often makes so wide a gap too narrow, by a few tenths of an eV or, in the widest, by over 2 eV, so levels may lie further from one edge or both than is given, and one just inside the true gap may be missed."]}, "run_times": {"this_property": ["Our DFT code, r²SCAN single point (24 atoms, 24 k-points): 13 s on 4 vCPUs (Intel Xeon).", "Our DFT code, HSE06 single point (24 atoms, 12 k-points): 52 s on 16 vCPUs (AMD EPYC).", "Our DFT code, r²SCAN single point with band energies (24 atoms, 48 k-points, bands at 4 k-points): 10 s on 16 vCPUs (Intel Xeon).", "Our DFT code, r²SCAN DFPT Γ-point phonons, permittivity and Born charges with their ground state (24 atoms, 24 k-points, further k-points of its own for the field's response): 80 s on 16 vCPUs (Intel Xeon).", "pydefect, finite-size charge corrections, 10 runs: 2 to 3 s each on 4 vCPUs (AMD EPYC), summing to 27 s.", "Its runs, timed or not, include those on the perfect crystal, and the semilocal search for the defect's structures."]}}